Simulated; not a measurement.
{"formula": "Sr2GeO4", "space_group": "Fddd", "property": "Seebeck coefficient against doping and temperature", "of": {"carriers": "holes"}, "method": {"name": "Boltzmann equation at a constant relaxation time, on HSE06's bands with spin–orbit coupling, as our own script fitted them to its levels and r²SCAN's", "program": "The DFT code and BoltzTraP2 26.3.1", "known_error": "In our only tests with gaps over 1 eV in r²SCAN, on three oxides and TiCoSb, whose gaps reach 2.2 eV, it fell short of all 14 measured coefficients, typically by a third."}, "notes": ["BoltzTraP2 interpolated the bands from 173 k-points that symmetry leaves distinct, and misses further points near the edges by about 1 meV.", "Each mass is that of one parabolic band with as many holes and the same conductivity or Seebeck coefficient.", "The values without an axis are for grains of all orientations side by side.", "While one sign of carrier conducts, the coefficient depends on how the relaxation time changes with energy, and not on its length. The second set of values has scattering in proportion to the density of states, which in doped crystals missed measurements by more, nearly always falling short, and sometimes had the wrong sign.", "Doping only moves the Fermi level in the static crystal's bands, which is crude at 10²¹ per cm³. Phonon drag and polarons are left out, and whether the crystal can be so doped or so heated isn't calculated.", "The remaining notes are on the crystal's structure and ground state.", "The gap in r²SCAN is typically 20 to 30% too narrow, by our tests."], "caution": "Some of these results are doubtful; see the notes after them.", "structure": {"origin_choice": 2, "cell": {"a": 6.574, "b": 10.463, "c": 13.05}, "sites": [["Sr", "16f", 0.125, 0.439, 0.125], ["Ge", "8a", 0.125, 0.125, 0.125], ["O", "32h", 0.0327, 0.2689, 0.4441]], "relaxed_in": "r²SCAN", "starting_structure": "a calculated one from the Alexandria database"}, "values": {"net_doping_per_cm3": [1e+18, 1e+19, 1e+20, 1e+21], "seebeck_coefficient_microvolt_per_K": {"300 K": [721, 523, 326, 137], "600 K": [781, 583, 384, 186], "900 K": [824, 626, 427, 230]}, "seebeck_coefficient_with_scattering_by_density_of_states_microvolt_per_K": {"300 K": [658, 460, 267, 100], "600 K": [743, 544, 347, 153], "900 K": [787, 589, 391, 194]}, "seebeck_coefficient_by_axis_microvolt_per_K": {"a": {"300 K": [723, 525, 328, 138], "600 K": [780, 581, 383, 184], "900 K": [819, 621, 423, 225]}, "b": {"300 K": [715, 517, 320, 129], "600 K": [774, 575, 377, 178], "900 K": [813, 615, 416, 219]}, "c": {"300 K": [727, 529, 332, 145], "600 K": [790, 592, 394, 197], "900 K": [840, 641, 443, 248]}}, "conductivity_over_relaxation_time_1e18_per_ohm_m_s": {"300 K": [0.01, 0.1, 0.99, 8.8], "600 K": [0.0066, 0.066, 0.66, 5.9], "900 K": [0.0045, 0.045, 0.45, 4.1]}, "conductivity_over_relaxation_time_by_axis_1e18_per_ohm_m_s": {"a": {"300 K": [0.011, 0.11, 1.1, 9.7], "600 K": [0.0072, 0.072, 0.71, 6.4], "900 K": [0.0048, 0.048, 0.48, 4.4]}, "b": {"300 K": [0.01, 0.1, 1.0, 8.9], "600 K": [0.0066, 0.066, 0.65, 5.7], "900 K": [0.0043, 0.043, 0.42, 3.9]}, "c": {"300 K": [0.0087, 0.087, 0.86, 7.8], "600 K": [0.0061, 0.061, 0.61, 5.6], "900 K": [0.0044, 0.044, 0.44, 4.1]}}, "fermi_level_below_the_valence_band_top_eV": {"300 K": [-0.15, -0.09, -0.03, 0.04], "600 K": [-0.37, -0.25, -0.13, 0.0], "900 K": [-0.61, -0.43, -0.25, -0.06]}, "conductivity_mass_in_electron_masses": {"300 K": [2.8, 2.8, 2.9, 3.2], "600 K": [4.2, 4.2, 4.3, 4.8], "900 K": [6.2, 6.3, 6.3, 6.9]}, "seebeck_mass_in_electron_masses": {"300 K": [5.8, 5.8, 5.8, 5.4], "600 K": [4.6, 4.6, 4.6, 4.3], "900 K": [4.3, 4.3, 4.3, 4.2]}, "highest_power_factor_over_relaxation_time_1e10_W_per_m_K2_s": {"300 K": 18, "600 K": 21, "900 K": 22}, "doping_at_that_power_factor_per_cm3": {"300 K": 6e+20, "600 K": 9e+20, "900 K": 1e+21}, "seebeck_coefficient_at_that_power_factor_microvolt_per_K": {"300 K": 174, "600 K": 193, "900 K": 230}, "gap_of_these_bands_eV": 5.23}, "ground_state": {"method": "r²SCAN", "program": "dft", "energy_above_hull_meV_per_atom": 22, "magnetic_order": "none"}, "notes_on_the_results": {"notes": ["The bands are r²SCAN's, corrected by a fit to HSE06's own levels at 38 k-points. Near the edges the fit misses a point that is left out of it by about 3 meV, on average.", "The bands have a gap of 5.23 eV, against a gap of 4.17 eV in r²SCAN with spin–orbit coupling.", "Within 0.3 eV of their top, the valence bands have maxima at a point near k = (0, 0.61, 0) (2 valleys), at a point near k = (0.6, 0.01, 0.01) (2 valleys, 0.01 eV lower) and at the zone-boundary point k = (0.5, 0.5, 0.5) (2 valleys, 0.26 eV lower). Here k is in the reciprocal axes of the conventional cell. Valleys with a barrier of under 15 meV between them count as one.", "The highest power factor is sought among the dopings of 10¹⁷ to 10²¹ per cm³ that give the coefficient the carriers' own sign, and leave the Fermi level within 0.5 eV of the gap. At 900 K it is still rising at one of those limits.", "The remaining notes are on the crystal's structure and ground state.", "The crystal lies 22 meV per atom above another structure of this formula, one from the Materials Project in space group Pna2_1."]}, "run_times": {"this_property": ["r²SCAN+SOC single point with band energies, 5 runs (14 atoms, 45 k-points): from 12 s (bands at 8 k-points) to 25 s (bands at 69 k-points) on 16 vCPUs (AMD EPYC), summing to 90 s.", "Gaussian-process model of a hybrid's correction to the bands, 3 runs: 2 s each on 4 vCPUs (AMD EPYC), summing to 6 s.", "HSE06+SOC single point with band energies, 2 runs (14 atoms, 3×3×3 k-mesh, light settings): 93 s (bands at 12 k-points) and 2.1 min (bands at 18 k-points) on 16 vCPUs (AMD EPYC).", "BoltzTraP2, band interpolation and Boltzmann transport (14 atoms, 14 bands, 173 irreducible k-points): 6 s on 4 vCPUs (AMD EPYC).", "BoltzTraP2, band interpolation and search for valleys (14 atoms, 14 bands, 173 irreducible k-points): 3 s on 4 vCPUs (AMD EPYC).", "Together these used 83 vCPU-minutes."]}}